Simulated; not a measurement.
{"formula": "ScCoAl2", "space_group": "Cmcm", "property": "Bader charges", "method": {"name": "r²SCAN, with Bader's analysis of the density", "program": "our DFT code", "known_error": "In our tests on over 100 crystals, our DFT code's and VASP's mean charges of an element differed by 0.01 e in the median, and by about 0.3 e at most, in perchlorates, where our DFT code's match a calculation with all the electrons."}, "notes": ["A Bader charge is not an oxidation state: in a salt it's usually smaller, and in an alloy it also counts how the atoms share the space.", "Our own script averages the atoms' charges, and gives any maximum of the density on a bond between two like atoms of a non-metal or metalloid to those atoms.", "Electrons between the atoms, as in an electride, count as an atom's unless the density has a maximum there.", "The remaining notes are on the crystal's structure and ground state.", "r²SCAN puts the magnetic metals Cr, Fe and Co too low in energy beside many of their compounds, so one that has been made can seem unstable, most of all where that element is among its competing phases."], "structure": {"cell": {"a": 3.955, "b": 9.331, "c": 6.808}, "sites": [["Sc", "4c", 0, 0.0639, 0.25], ["Co", "4c", 0, 0.7878, 0.25], ["Al", "8f", 0, 0.348, 0.0537]], "relaxed_in": "r²SCAN", "starting_structure": "a calculated one from the Alexandria database"}, "values": {"mean_charges_e": {"Sc": 1.53, "Co": -3.46, "Al": 0.97}, "mean_basin_volumes_Å3": {"Sc": 11.4, "Co": 27.4, "Al": 12.0}}, "ground_state": {"method": "r²SCAN", "program": "our DFT code", "energy_above_hull_meV_per_atom": 29, "magnetic_order": "none"}, "notes_on_the_results": {"notes": ["The remaining notes are on the crystal's structure and ground state.", "Another structure of this formula, one from Alexandria in space group Pnma, lies 14 meV per atom below the crystal."]}, "run_times": {"this_property": ["Our DFT code, r²SCAN single point with Bader charges (8 atoms, 800 k-points): 38 s on 4 vCPUs (Intel Xeon)."]}}